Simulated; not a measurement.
{"defect": "a vacancy of Si", "place": "8.0 Å into the Si₀.₂₅Ge₀.₇₅ from interface 1, relaxed Si₀.₂₅Ge₀.₇₅(001) under SiO₂", "stack": "SiO₂ on relaxed Si₀.₂₅Ge₀.₇₅(001)", "series": ["the Si vacancy in a stack of SiO₂ on relaxed Si₀.₂₅Ge₀.₇₅(001), by its depth at interface 1, relaxed Si₀.₂₅Ge₀.₇₅(001) under SiO₂", "the vacancy at site 62 in a stack of SiO₂ on relaxed Si₀.₅Ge₀.₅(001), and in stacks of the same bonding, by the channel's share of Ge"], "model": "The clean cell has 212 atoms and is 11.2 × 11.2 Å in the plane. It repeats 18 Å of Si₀.₂₅Ge₀.₇₅ and 12 Å of amorphous SiO₂, with no vacuum. In the plane the Si₀.₂₅Ge₀.₇₅ has r²SCAN's lattice constant (a = 5.611 Å). The alloy is ordered, but its atoms that bond to the film's anions are all Si, and those that bear H are Ge. Its band edges are those of a 16-atom cell of another order, which in r²SCAN lay within 0.06 eV (about 10% of the gap) of the mean of six random 64-atom ones. The film is one small, fully bonded network of about 2.2 g/cm³, which stands in for the glass. The channel's atoms with one, two and three bonds to O number 5, 2 and 1 at interface 1, and 4, 3 and 2 at interface 2. The cell has the bonds of a model of SiO₂ on relaxed Si₀.₅Ge₀.₅(001). That is one of 48 networks that were annealed by switching bonds under a model of springs, with four H atoms on chosen sorts of site. The learned potential PET-MAD relaxed the lowest, and r²SCAN chose among eight for a low energy, a clean gap, a small field in the channel and a usual density. The cell was aged until 47 anneals and pushes with PET-MAD proposed nothing that r²SCAN put 0.01 eV lower. r²SCAN then relaxed its atoms and its period. A real interface has many local structures, and this is only one. The alloy's order has two planes of pure Ge and two of half Ge in turn, which a trend with depth will follow.", "method": "Plane-wave PAW DFT in our DFT code, with waves that fade out about a cutoff of 510 eV and end at 561, the one k-point (¼, ¼, ¼) and 0.01 eV of Gaussian smearing. The meta-GGA r²SCAN and the screened hybrid HSE06 each relaxed all the atoms, at a fixed lattice. The learned potential PET-MAD, which knows no charge, relaxed 64 starts near this site and proposed 21 forms. Rough neutral single points, and then the relaxed states' orbitals, suggested which charges could be stable with the Fermi level between about -0.2 and 1.1 eV on HSE06's scale below. No charge past ±4 was tried, nor past ±2 in a cell that differs from the clean one only by an O atom or an added H. r²SCAN relaxed the likeliest forms, and some that were built by rule, with the charge +4, +3, +2, +1, 0, −1, −2, −3 or −4. In each charge that it held, it also relaxed any new form among the lowest two that another learned potential found from those forms and 32 or more distortions. That search had two rounds, whose starts and forms are counted together, repeats included. The second had more and other distortions, and handed up to twice as many forms to r²SCAN. Forms in which two of the alloy's own unlike atoms had changed places were dropped, and the lowest were relaxed again with those changed back. HSE06 relaxed the lowest of them and further starts, with the charge +2, +1, 0, −1, −2, −3 or −4. Each charge's lowest state was then solved again, in every functional, with a free spin and a search for lower electronic states. A charge counts only if it stays at the defect. Its periodic images are removed by this study's own solution of Komsa and Pasquarello's model, with a Gaussian charge and a fitted dipole between layers of calculated permittivity, lined up at the far atoms. As a check, HSE06 relaxed each state again in a cell of twice the area, without that search. A layer's band edges are calculated apart, in the same functional on a k-mesh, and lined up by the potential at its inner atoms. They are the bulk material's, and lack a thin layer's confinement, though a monolayer's are those of the lone sheet. A crystal's have r²SCAN's shift from spin–orbit coupling, which nothing else has, and a glass's lie in the tails of its bands. No energy has vibrations or temperature.", "known_errors": "Against 10 measured levels of dangling bonds at Si and SiC under SiO₂, HSE06 was 0.58 eV off on average (28% of the gap). That failed our check, as it did no better between like cases than predicting no change. On Si its +1/0 levels were on average 0.31 eV too low (28%), and its 0/−1 levels 0.13 eV too high (12%). On SiC those of a C adatom over a second-layer C, which may not be the measured centre, were 2.01 eV too high (62%). Against 46 measured levels of main-group defects in bulk crystals, placed in the middle of such stacks' channels, HSE06 gave a value for 43, and was 0.13 eV off on average (7% of the gap). That missed our marks, but beat predicting no change between like cases. Against 24 measured levels of transition metals placed likewise, HSE06 was 0.18 eV off on average (13% of the gap). That passed our check. Against 9 measured levels in insulators, which are less surely assigned, HSE06 gave a value for 7, and was 0.54 eV off on average (8% of the insulator's calculated gap), mostly too low. That missed our marks, but beat predicting no change between like cases. Against 36 measured valence offsets at insulators, HSE06 was 0.73 eV off on average (36% of their size), mostly too low. That missed our marks, but beat predicting no change between like cases. HSE06's isotropic hyperfine couplings were a median of 22% from 9 measured ones. That missed our marks, but beat predicting no change between like cases. This stack's HSE06 barrier for electrons from Si₀.₂₅Ge₀.₇₅ into amorphous SiO₂, as a mean over its interfaces, is 0.81 eV (26%) under one laboratory's measurement. A 4×4 k-mesh moved r²SCAN's formation energies of seven defects by up to 0.03 eV (about 1%) in a stack on Si that is 12 Å wide, and a Si vacancy's by 0.18 eV (about 5%) in one of 11 Å. The search for forms had one round unless the method says two, and it can miss a lower one, above all in a glass. After one round, a harder search put some charge over 0.1 eV lower in r²SCAN in 18 of 70 random defects, by 0.55 eV on average (19% of those formation energies) and up to 1.3. After two, a third round did so in 8 of 50 others, by 0.47 eV on average (23% of those formation energies) and up to 1.0. A state with fewer than two unpaired electrons had our DFT code's light search for lower electronic states, and its standard one lowered none of 180 such states. In 139 defects, VASP's r²SCAN levels on the same structures differed by 0.02 eV on average (0.8% of the first layer's HSE06 gap).", "notes": ["In r²SCAN charge −2 lies 0.30 eV lower, by its relaxation alone, once the defect has moved to a site nearby, which isn't counted here.", "In r²SCAN charge −3 lies 0.16 eV lower, by its relaxation alone, once the defect has moved to a site nearby, which isn't counted here.", "A cell of twice the area moves HSE06's energy of charge +1 by +0.19 eV and −2 by +0.17 eV, so the values aren't converged to better than that.", "At a level outside the gap of Si₀.₂₅Ge₀.₇₅, one of the two charges would in time give its carrier to those bands. It stays at the defect here, since this thin cell's gap is wider or its own atoms hold it."], "conventions": "Edges, levels and orbitals count from each functional's own valence edge of Si₀.₂₅Ge₀.₇₅, where that layer comes nearest to the defect. A formation energy has the Fermi level there, and exchanges atoms with Si. A solid element has its r²SCAN structure, a dense k-mesh, and no spin unless it's Cr, Mn, Fe, Co or Ni. Atoms keep their numbers in the clean stack. The near atoms' places count from the defect's centre, with z across the layers. Each is at its periodic image nearest that, so a bond may cross the cell's edge. An IAO charge is an atom's charge in our DFT code's intrinsic atomic orbitals. A distortion includes any shift of whole layers against each other, which so small a cell can exaggerate.", "the_site_in_the_clean_stack_in_HSE06": {"atoms": [{"atom": "Si62", "bonds_angstrom": ["Si 2.368", "Ge 2.398", "Ge 2.403", "Ge 2.413"], "bond_angles_degrees": [108.2, 108.7, 109.2, 109.7, 110.4, 110.6], "iao_charge": 0.06}], "distances_between_its_neighbours_angstrom": [3.86, 3.91, 3.91, 3.92, 3.93, 3.93]}, "band_edges_eV": {"HSE06": {"Si₀.₂₅Ge₀.₇₅": {"valence": 0.0, "conduction": 0.83}, "amorphous SiO₂": {"valence": -4.37, "conduction": 3.1}}, "HISS": {"Si₀.₂₅Ge₀.₇₅": {"valence": 0.0, "conduction": 1.11}, "amorphous SiO₂": {"valence": -4.93, "conduction": 3.61}}, "TASK": {"Si₀.₂₅Ge₀.₇₅": {"valence": 0.0, "conduction": 0.82}, "amorphous SiO₂": {"valence": -4.11, "conduction": 4.38}}, "r²SCAN": {"Si₀.₂₅Ge₀.₇₅": {"valence": 0.0, "conduction": 0.48}, "amorphous SiO₂": {"valence": -3.74, "conduction": 2.63}}, "G₀W₀ from HSE06, in the bulk crystal, on HSE06's scale, with no like correction to the defect's levels": {"known_error": "G₀W₀'s edges aren't shown to be better than the hybrids'. It has no vertex terms or vibrations, its gap of Si is 1.41 eV, or 26% over the 1.12 measured at room temperature, and a start from r²SCAN made seven crystals' gaps 6 to 15% narrower.", "Si₀.₂₅Ge₀.₇₅": {"valence": -0.53, "conduction": 0.48}}}, "lowest held charges as the Fermi level rises through the gap of Si₀.₂₅Ge₀.₇₅": {"HSE06": ["0", "−1", "−2", "−3"], "HISS": ["+1", "0", "−1", "−2", "−3"], "TASK": ["0", "−1", "−2", "−3"], "r²SCAN": ["0", "−1", "−2"]}, "charge_transition_levels": [{"charges": "+1/0", "eV": {"HSE06": -0.13, "HISS": 0.18, "TASK": -0.21, "r²SCAN": -0.26}, "against Si₀.₂₅Ge₀.₇₅": {"under the valence edge": ["HSE06", "TASK", "r²SCAN"], "in the gap": ["HISS"]}, "in_HSE06": {"both_charges_can_be_the_lowest": true, "from the edges of Si₀.₂₅Ge₀.₇₅, eV": {"over_valence": -0.13, "under_conduction": 0.96}, "from the edges of amorphous SiO₂, eV": {"over_valence": 4.24, "under_conduction": 3.23}, "at the fixed atoms of charge +1": {"vertical_level_eV": 0.01, "relaxation_energy_eV": 0.14}, "at the fixed atoms of charge 0": {"vertical_level_eV": -0.36, "relaxation_energy_eV": 0.23}, "eV in a cell of twice the area": -0.27}}, {"charges": "0/−1", "eV": {"HSE06": 0.15, "HISS": 0.29, "TASK": 0.03, "r²SCAN": 0.0}, "against Si₀.₂₅Ge₀.₇₅": {"in the gap": ["HSE06", "HISS", "TASK", "r²SCAN"]}, "in_HSE06": {"both_charges_can_be_the_lowest": true, "from the edges of Si₀.₂₅Ge₀.₇₅, eV": {"over_valence": 0.15, "under_conduction": 0.68}, "from the edges of amorphous SiO₂, eV": {"over_valence": 4.52, "under_conduction": 2.95}, "at the fixed atoms of charge 0": {"vertical_level_eV": 0.3, "relaxation_energy_eV": 0.15}, "at the fixed atoms of charge −1": {"vertical_level_eV": 0.03, "relaxation_energy_eV": 0.12}, "eV in a cell of twice the area": 0.24}}, {"charges": "−1/−2", "eV": {"HSE06": 0.45, "HISS": 0.8, "TASK": 0.51, "r²SCAN": 0.25}, "against Si₀.₂₅Ge₀.₇₅": {"in the gap": ["HSE06", "HISS", "TASK", "r²SCAN"]}, "in_HSE06": {"both_charges_can_be_the_lowest": true, "from the edges of Si₀.₂₅Ge₀.₇₅, eV": {"over_valence": 0.45, "under_conduction": 0.38}, "from the edges of amorphous SiO₂, eV": {"over_valence": 4.82, "under_conduction": 2.66}, "at the fixed atoms of charge −1": {"vertical_level_eV": 0.68, "relaxation_energy_eV": 0.23}, "at the fixed atoms of charge −2": {"vertical_level_eV": 0.25, "relaxation_energy_eV": 0.19}, "eV in a cell of twice the area": 0.48}}, {"charges": "−2/−3", "eV": {"HSE06": 0.82, "HISS": 1.04, "TASK": 0.76, "r²SCAN": 0.61}, "against Si₀.₂₅Ge₀.₇₅": {"in the gap": ["HSE06", "HISS", "TASK"], "over the conduction edge": ["r²SCAN"]}, "in_HSE06": {"both_charges_can_be_the_lowest": true, "mass_weighted_distortion_angstrom_root_u": 3.0, "from the edges of Si₀.₂₅Ge₀.₇₅, eV": {"over_valence": 0.82, "under_conduction": 0.01}, "from the edges of amorphous SiO₂, eV": {"over_valence": 5.19, "under_conduction": 2.28}, "at the fixed atoms of charge −2": {"vertical_level_eV": 0.98, "relaxation_energy_eV": 0.16}, "at the fixed atoms of charge −3": {"vertical_level_eV": 0.72, "relaxation_energy_eV": 0.1}, "eV in a cell of twice the area": 0.79}}, {"charges": "−3/−4", "eV": {"HSE06": 1.1, "HISS": 1.39, "TASK": 1.09}, "against Si₀.₂₅Ge₀.₇₅": {"over the conduction edge": ["HSE06", "HISS", "TASK"]}, "in_HSE06": {"both_charges_can_be_the_lowest": true, "mass_weighted_distortion_angstrom_root_u": 2.9, "from the edges of Si₀.₂₅Ge₀.₇₅, eV": {"over_valence": 1.1, "under_conduction": -0.27}, "from the edges of amorphous SiO₂, eV": {"over_valence": 5.47, "under_conduction": 2.0}, "at the fixed atoms of charge −3": {"vertical_level_eV": 1.29, "relaxation_energy_eV": 0.19}, "at the fixed atoms of charge −4": {"vertical_level_eV": 1.0, "relaxation_energy_eV": 0.1}, "eV in a cell of twice the area": 1.02}}], "U = E(q+1) + E(q−1) − 2E(q), in eV, by q": {"+1": {"r²SCAN": 0.38}, "0": {"HSE06": 0.28, "HISS": 0.11, "TASK": 0.24, "r²SCAN": 0.26}, "−1": {"HSE06": 0.3, "HISS": 0.5, "TASK": 0.48, "r²SCAN": 0.25}, "−2": {"HSE06": 0.38, "HISS": 0.24, "TASK": 0.25, "r²SCAN": 0.36}, "−3": {"HSE06": 0.27, "HISS": 0.35, "TASK": 0.33}}, "charge_states": [{"charge": "+1", "formation_energy_eV": {"HSE06": 3.63, "HISS": 3.95, "r²SCAN": 3.57}, "in_HSE06": {"net_spin_moment_mu_B": 1, "atoms": [{"atom": "Si70", "bonds_angstrom": {"Ge59": 2.385, "Ge80": 2.393, "Ge73": 2.398}, "bond_angles_degrees": [108.7, 108.9, 109.7], "iao_charge": 0.03, "iao_charge_in_the_clean_stack": 0.06}, {"atom": "Ge54", "bonds_angstrom": {"Ge46": 2.472, "Ge57": 2.499, "Ge41": 2.522}, "bond_angles_degrees": [102.9, 103.6, 106.2], "iao_charge": 0.0, "iao_charge_in_the_clean_stack": -0.02}, {"atom": "Ge69", "bonds_angstrom": {"Ge61": 2.481, "Ge78": 2.508, "Ge77": 2.542}, "bond_angles_degrees": [102.6, 103.1, 104.4], "iao_charge": -0.02, "iao_charge_in_the_clean_stack": -0.02}, {"atom": "Ge53", "bonds_angstrom": {"Ge45": 2.443, "Ge48": 2.446, "Ge63": 2.452}, "bond_angles_degrees": [110.1, 112.0, 113.8], "iao_charge": 0.09, "iao_charge_in_the_clean_stack": -0.02}], "distances_across_the_defect_angstrom": {"Ge54–Ge69": 3.28, "Si70–Ge69": 3.73, "Ge69–Ge53": 3.75, "Si70–Ge54": 3.77, "Ge54–Ge53": 3.83, "Si70–Ge53": 4.13}, "largest_move_of_a_host_atom_angstrom": {"within 5 Å": 0.35, "beyond": 0.12}, "hirshfeld_spins": {"Si70": 0.44, "Ge69": 0.11}, "hyperfine_couplings_MHz": [{"atom": "Si70", "isotope": "Si-29", "isotropic": -320.7, "principal_values": [-426.7, -268.1, -267.3]}, {"atom": "Ge69", "isotope": "Ge-73", "isotropic": -85.2, "principal_values": [-94.6, -81.3, -79.7]}, {"atom": "Ge61", "isotope": "Ge-73", "isotropic": -26.2, "principal_values": [-30.0, -24.6, -24.1]}, {"atom": "Ge67", "isotope": "Ge-73", "isotropic": -25.0, "principal_values": [-29.0, -23.2, -22.7]}], "localised_orbitals": [{"eV": -0.69, "spin": "up", "filling": 1.0, "share_on_the_near_atoms": 0.52, "largest_shares": {"Si70": 0.22, "Ge69": 0.08, "Ge61": 0.04, "Ge67": 0.04}}, {"eV": 0.02, "spin": "up", "filling": 0.0, "share_on_the_near_atoms": 0.6, "largest_shares": {"Ge69": 0.14, "Ge53": 0.12, "Ge54": 0.09, "Ge77": 0.04}}, {"eV": 0.04, "spin": "down", "filling": 0.0, "share_on_the_near_atoms": 0.61, "largest_shares": {"Ge69": 0.2, "Ge53": 0.09, "Ge78": 0.05, "Ge54": 0.05}}, {"eV": 0.24, "spin": "down", "filling": 0.0, "share_on_the_near_atoms": 0.61, "largest_shares": {"Ge53": 0.23, "Ge54": 0.13, "Ge57": 0.05, "Ge63": 0.04}}], "included_correction_for_periodic_images_eV": 0.0, "near_atoms_angstrom": {"Ge69": [-1.19, -1.28, 1.13], "Ge54": [1.14, -1.34, -1.19], "Si70": [1.41, 1.38, 1.41], "Ge53": [-1.53, 1.39, -1.48], "Ge41": [2.65, 0.01, -2.69], "Ge77": [-2.68, 0.09, 2.66], "Ge78": [0.06, -2.76, 2.73], "Ge80": [-0.01, 2.75, 2.76], "Ge57": [2.74, -2.78, 0.08], "Ge59": [2.77, 2.79, 0.05], "Ge48": [0.0, 2.78, -2.77], "Ge46": [-0.05, -2.84, -2.75], "Ge61": [-2.8, -2.8, 0.01], "Ge63": [-2.86, 2.79, 0.04], "Ge73": [2.81, 0.06, 2.85], "Ge45": [-2.94, -0.06, -2.85], "Si38": [1.37, 1.39, -4.16]}}, "change of HSE06's formation energy in a cell of twice the area, eV": 0.19}, {"charge": "0", "formation_energy_eV": {"HSE06": 3.5, "HISS": 4.14, "r²SCAN": 3.31}, "in_HSE06": {"net_spin_moment_mu_B": 0, "atoms": [{"atom": "Si70", "bonds_angstrom": {"Ge59": 2.386, "Ge73": 2.43, "Ge80": 2.489}, "bond_angles_degrees": [99.9, 101.2, 107.1], "iao_charge": -0.01, "iao_charge_in_the_clean_stack": 0.06}, {"atom": "Ge54", "bonds_angstrom": {"Ge41": 2.539, "Ge57": 2.542, "Ge46": 2.618}, "bond_angles_degrees": [95.1, 95.7, 101.0], "iao_charge": 0.02, "iao_charge_in_the_clean_stack": -0.02}, {"atom": "Ge69", "bonds_angstrom": {"Ge61": 2.459, "Ge78": 2.526, "Ge77": 2.528}, "bond_angles_degrees": [100.3, 100.8, 101.2], "iao_charge": -0.13, "iao_charge_in_the_clean_stack": -0.02}, {"atom": "Ge53", "bonds_angstrom": {"Ge45": 2.437, "Ge48": 2.447, "Ge63": 2.447}, "bond_angles_degrees": [111.2, 112.3, 115.0], "iao_charge": 0.11, "iao_charge_in_the_clean_stack": -0.02}], "distances_across_the_defect_angstrom": {"Si70–Ge54": 2.99, "Ge54–Ge69": 3.13, "Si70–Ge69": 3.57, "Ge54–Ge53": 3.7, "Ge69–Ge53": 3.74, "Si70–Ge53": 3.97}, "largest_move_of_a_host_atom_angstrom": {"within 5 Å": 0.63, "beyond": 0.15}, "localised_orbitals": [{"eV": -0.35, "spin": "both", "filling": 1.0, "share_on_the_near_atoms": 0.54, "largest_shares": {"Ge69": 0.15, "Si70": 0.12, "Ge61": 0.04, "Ge46": 0.04}}, {"eV": 0.34, "spin": "both", "filling": 0.0, "share_on_the_near_atoms": 0.59, "largest_shares": {"Ge53": 0.26, "Ge69": 0.06, "Si70": 0.04}}, {"eV": 0.53, "spin": "both", "filling": 0.0, "share_on_the_near_atoms": 0.6, "largest_shares": {"Ge54": 0.15, "Si70": 0.09, "Ge53": 0.07, "Ge57": 0.05}}], "included_correction_for_periodic_images_eV": -0.01, "near_atoms_angstrom": {"Ge54": [1.16, -1.01, -0.93], "Ge69": [-1.23, -1.26, 1.07], "Si70": [1.4, 1.15, 1.12], "Ge53": [-1.56, 1.43, -1.5], "Ge80": [0.02, 2.59, 2.6], "Ge46": [0.01, -2.67, -2.6], "Ge41": [2.68, 0.03, -2.67], "Ge77": [-2.72, 0.02, 2.65], "Ge57": [2.72, -2.74, 0.1], "Ge78": [-0.03, -2.77, 2.7], "Ge59": [2.78, 2.77, 0.04], "Ge48": [0.01, 2.8, -2.77], "Ge73": [2.78, 0.04, 2.79], "Ge61": [-2.84, -2.83, 0.07], "Ge63": [-2.88, 2.79, 0.04], "Ge45": [-2.95, -0.06, -2.84], "Si38": [1.39, 1.41, -4.15]}}, "change of HSE06's formation energy in a cell of twice the area, eV": 0.05, "higher_forms_without_the_electronic_search": {"HSE06": [{"eV_higher": 0.02, "net_spin_moment_mu_B": 2}], "r²SCAN": [{"eV_higher": 0.0, "net_spin_moment_mu_B": 2}, {"eV_higher": 0.14, "net_spin_moment_mu_B": 0}, {"eV_higher": 1.56, "net_spin_moment_mu_B": 0, "new_bonds_angstrom": {"Ge53–Ge69": 2.64, "Si66–Ge69": 2.51, "Ge77–Ge78": 2.61}, "broken_bonds_angstrom": {"Si66–Ge77": 3.74, "Ge69–Ge78": 4.06}}]}}, {"charge": "−1", "formation_energy_eV": {"HSE06": 3.65, "HISS": 4.43, "r²SCAN": 3.31}, "in_HSE06": {"net_spin_moment_mu_B": 1, "atoms": [{"atom": "Si70", "bonds_angstrom": {"Ge59": 2.395, "Ge73": 2.426, "Ge80": 2.486}, "bond_angles_degrees": [100.3, 100.4, 107.2], "iao_charge": 0.0, "iao_charge_in_the_clean_stack": 0.06}, {"atom": "Ge54", "bonds_angstrom": {"Ge57": 2.544, "Ge41": 2.588, "Ge46": 2.655}, "bond_angles_degrees": [91.6, 94.3, 98.6], "iao_charge": 0.04, "iao_charge_in_the_clean_stack": -0.02}, {"atom": "Ge69", "bonds_angstrom": {"Ge61": 2.468, "Ge78": 2.503, "Ge77": 2.544}, "bond_angles_degrees": [99.3, 101.1, 102.7], "iao_charge": -0.1, "iao_charge_in_the_clean_stack": -0.02}, {"atom": "Ge53", "bonds_angstrom": {"Ge45": 2.452, "Ge48": 2.456, "Ge63": 2.471}, "bond_angles_degrees": [105.9, 106.1, 109.9], "iao_charge": -0.04, "iao_charge_in_the_clean_stack": -0.02}], "distances_across_the_defect_angstrom": {"Si70–Ge54": 2.89, "Ge54–Ge69": 2.96, "Ge54–Ge53": 3.45, "Si70–Ge69": 3.54, "Ge69–Ge53": 3.63, "Si70–Ge53": 3.8}, "largest_move_of_a_host_atom_angstrom": {"within 5 Å": 0.75, "beyond": 0.18}, "hirshfeld_spins": {"Ge53": 0.37}, "hyperfine_couplings_MHz": [{"atom": "Ge53", "isotope": "Ge-73", "isotropic": -145.9, "principal_values": [-184.9, -126.5, -126.3]}, {"atom": "Ge69", "isotope": "Ge-73", "isotropic": -49.7, "principal_values": [-53.1, -48.7, -47.5]}, {"atom": "Si70", "isotope": "Si-29", "isotropic": -15.1, "principal_values": [-18.3, -14.2, -12.9]}, {"atom": "Ge39", "isotope": "Ge-73", "isotropic": -11.5, "principal_values": [-16.6, -9.1, -8.9]}], "localised_orbitals": [{"eV": -0.16, "spin": "up", "filling": 1.0, "share_on_the_near_atoms": 0.53, "largest_shares": {"Ge69": 0.12, "Si70": 0.11, "Ge46": 0.06, "Ge41": 0.05}}, {"eV": -0.12, "spin": "down", "filling": 1.0, "share_on_the_near_atoms": 0.55, "largest_shares": {"Ge69": 0.13, "Si70": 0.12, "Ge46": 0.06, "Ge41": 0.05}}, {"eV": 0.03, "spin": "up", "filling": 1.0, "share_on_the_near_atoms": 0.51, "largest_shares": {"Ge53": 0.19, "Ge69": 0.05, "Ge78": 0.04, "Ge39": 0.04}}, {"eV": 0.68, "spin": "down", "filling": 0.0, "share_on_the_near_atoms": 0.59, "largest_shares": {"Ge53": 0.15, "Ge69": 0.07, "Si70": 0.07, "Ge54": 0.05}}, {"eV": 0.78, "spin": "up", "filling": 0.0, "share_on_the_near_atoms": 0.57, "largest_shares": {"Ge54": 0.14, "Si70": 0.1, "Ge46": 0.06, "Ge69": 0.05}}, {"eV": 0.9, "spin": "down", "filling": 0.0, "share_on_the_near_atoms": 0.61, "largest_shares": {"Ge53": 0.17, "Ge54": 0.11, "Ge57": 0.07, "Si70": 0.04}}], "included_correction_for_periodic_images_eV": 0.04, "near_atoms_angstrom": {"Ge54": [1.09, -0.99, -0.82], "Ge69": [-1.15, -1.32, 1.08], "Si70": [1.41, 1.12, 1.13], "Ge53": [-1.42, 1.31, -1.4], "Ge80": [0.03, 2.58, 2.58], "Ge46": [0.0, -2.65, -2.58], "Ge41": [2.63, 0.04, -2.63], "Ge77": [-2.68, 0.01, 2.62], "Ge57": [2.7, -2.72, 0.11], "Ge59": [2.77, 2.77, 0.03], "Ge78": [-0.01, -2.82, 2.73], "Ge48": [-0.05, 2.81, -2.78], "Ge73": [2.8, 0.03, 2.79], "Ge63": [-2.86, 2.78, -0.03], "Ge61": [-2.83, -2.82, 0.06], "Ge45": [-2.93, 0.01, -2.83], "Si38": [1.37, 1.43, -4.13]}}, "change of HSE06's formation energy in a cell of twice the area, eV": 0.13, "higher_forms_without_the_electronic_search": {"HSE06": [{"eV_higher": 0.05, "net_spin_moment_mu_B": 1}], "r²SCAN": [{"eV_higher": 1.7, "net_spin_moment_mu_B": 1, "new_bonds_angstrom": {"Ge53–Ge69": 2.62, "Si66–Ge69": 2.51, "Ge77–Ge78": 2.62}, "broken_bonds_angstrom": {"Si66–Ge77": 3.72, "Ge69–Ge78": 4.04}}]}}, {"charge": "−2", "formation_energy_eV": {"HSE06": 4.1, "HISS": 5.23, "r²SCAN": 3.57}, "in_HSE06": {"net_spin_moment_mu_B": 0, "atoms": [{"atom": "Si70", "bonds_angstrom": {"Ge73": 2.431, "Ge80": 2.444, "Ge59": 2.45}, "bond_angles_degrees": [97.8, 99.4, 99.9], "iao_charge": -0.12, "iao_charge_in_the_clean_stack": 0.06}, {"atom": "Ge54", "bonds_angstrom": {"Ge41": 2.482, "Ge46": 2.498, "Ge57": 2.612}, "bond_angles_degrees": [97.8, 100.0, 104.3], "iao_charge": 0.03, "iao_charge_in_the_clean_stack": -0.02}, {"atom": "Ge69", "bonds_angstrom": {"Ge78": 2.522, "Ge77": 2.527, "Ge61": 2.558}, "bond_angles_degrees": [94.9, 95.5, 99.8], "iao_charge": -0.16, "iao_charge_in_the_clean_stack": -0.02}, {"atom": "Ge53", "bonds_angstrom": {"Ge45": 2.479, "Ge48": 2.479, "Ge63": 2.605}, "bond_angles_degrees": [99.5, 99.5, 107.0], "iao_charge": 0.0, "iao_charge_in_the_clean_stack": -0.02}], "distances_across_the_defect_angstrom": {"Ge54–Ge53": 3.1, "Si70–Ge69": 3.12, "Ge54–Ge69": 3.25, "Si70–Ge54": 3.32, "Ge69–Ge53": 3.32, "Si70–Ge53": 3.51}, "largest_move_of_a_host_atom_angstrom": {"within 5 Å": 0.49, "beyond": 0.09}, "localised_orbitals": [{"eV": 0.22, "spin": "both", "filling": 1.0, "share_on_the_near_atoms": 0.52, "largest_shares": {"Ge69": 0.13, "Ge53": 0.06, "Ge78": 0.06, "Ge54": 0.05}}, {"eV": 0.28, "spin": "both", "filling": 1.0, "share_on_the_near_atoms": 0.56, "largest_shares": {"Si70": 0.21, "Ge69": 0.08, "Ge61": 0.07, "Ge59": 0.04}}, {"eV": 0.97, "spin": "both", "filling": 0.0, "share_on_the_near_atoms": 0.6, "largest_shares": {"Ge54": 0.15, "Ge53": 0.14, "Ge57": 0.07, "Ge63": 0.07}}], "included_correction_for_periodic_images_eV": 0.13, "near_atoms_angstrom": {"Ge69": [-1.07, -1.08, 1.15], "Ge54": [1.06, -1.07, -1.3], "Si70": [1.17, 1.09, 1.23], "Ge53": [-1.18, 1.07, -1.38], "Ge57": [2.63, -2.66, 0.05], "Ge59": [2.66, 2.68, 0.12], "Ge80": [0.03, 2.67, 2.7], "Ge63": [-2.73, 2.65, -0.01], "Ge77": [-2.74, 0.02, 2.71], "Ge61": [-2.74, -2.72, 0.13], "Ge78": [-0.06, -2.76, 2.74], "Ge41": [2.73, 0.03, -2.77], "Ge48": [-0.01, 2.75, -2.78], "Ge46": [-0.02, -2.79, -2.75], "Ge73": [2.74, 0.11, 2.81], "Ge45": [-2.88, -0.02, -2.83], "Si38": [1.4, 1.43, -4.19]}}, "change of HSE06's formation energy in a cell of twice the area, eV": 0.17, "higher_forms_without_the_electronic_search": {"HSE06": [{"eV_higher": 0.13, "net_spin_moment_mu_B": 2}], "r²SCAN": [{"eV_higher": 0.12, "net_spin_moment_mu_B": 2}, {"eV_higher": 0.29, "net_spin_moment_mu_B": 0, "new_bonds_angstrom": {"Ge53–Si70": 2.67, "Ge54–Si70": 2.65, "Ge69–Si70": 2.64}, "broken_bonds_angstrom": {"Ge59–Si70": 2.8, "Si70–Ge73": 2.8}}, {"eV_higher": 1.92, "net_spin_moment_mu_B": 0, "new_bonds_angstrom": {"Ge53–Ge69": 2.61, "Si66–Ge69": 2.52, "Ge77–Ge78": 2.62}, "broken_bonds_angstrom": {"Si66–Ge77": 3.71, "Ge69–Ge78": 4.02}}]}}, {"charge": "−3", "formation_energy_eV": {"HSE06": 4.93, "HISS": 6.26, "r²SCAN": 4.18}, "in_HSE06": {"net_spin_moment_mu_B": 1, "atoms": [{"atom": "Si70", "bonds_angstrom": {"Ge73": 2.441, "Ge80": 2.444, "Ge59": 2.461}, "bond_angles_degrees": [97.4, 98.2, 100.2], "iao_charge": -0.09, "iao_charge_in_the_clean_stack": 0.06}, {"atom": "Ge54", "bonds_angstrom": {"Ge41": 2.489, "Ge46": 2.496, "Ge57": 2.536}, "bond_angles_degrees": [99.3, 101.0, 101.4], "iao_charge": -0.05, "iao_charge_in_the_clean_stack": -0.02}, {"atom": "Ge69", "bonds_angstrom": {"Ge78": 2.543, "Ge77": 2.55, "Ge61": 2.587}, "bond_angles_degrees": [92.9, 93.5, 98.8], "iao_charge": -0.12, "iao_charge_in_the_clean_stack": -0.02}, {"atom": "Ge53", "bonds_angstrom": {"Ge48": 2.491, "Ge45": 2.494, "Ge63": 2.539}, "bond_angles_degrees": [99.3, 99.7, 102.4], "iao_charge": -0.08, "iao_charge_in_the_clean_stack": -0.02}], "distances_across_the_defect_angstrom": {"Si70–Ge69": 3.0, "Ge54–Ge69": 3.15, "Ge69–Ge53": 3.19, "Ge54–Ge53": 3.28, "Si70–Ge54": 3.3, "Si70–Ge53": 3.4}, "largest_move_of_a_host_atom_angstrom": {"within 5 Å": 0.59, "beyond": 0.07}, "hirshfeld_spins": {"Ge54": 0.2, "Ge53": 0.16, "Ge57": 0.08, "Ge63": 0.07}, "hyperfine_couplings_MHz": [{"atom": "Ge54", "isotope": "Ge-73", "isotropic": -193.3, "principal_values": [-211.2, -185.1, -183.5]}, {"atom": "Ge53", "isotope": "Ge-73", "isotropic": -146.3, "principal_values": [-160.3, -140.1, -138.5]}, {"atom": "Ge57", "isotope": "Ge-73", "isotropic": -17.4, "principal_values": [-27.1, -12.9, -12.3]}, {"atom": "Ge63", "isotope": "Ge-73", "isotropic": -15.9, "principal_values": [-25.2, -11.5, -11.0]}], "localised_orbitals": [{"eV": 0.5, "spin": "up", "filling": 1.0, "share_on_the_near_atoms": 0.55, "largest_shares": {"Si70": 0.19, "Ge61": 0.07, "Ge69": 0.07, "Ge67": 0.04}}, {"eV": 0.51, "spin": "down", "filling": 1.0, "share_on_the_near_atoms": 0.57, "largest_shares": {"Si70": 0.16, "Ge69": 0.12, "Ge61": 0.07, "Ge59": 0.05}}, {"eV": 0.59, "spin": "down", "filling": 1.0, "share_on_the_near_atoms": 0.54, "largest_shares": {"Ge53": 0.09, "Ge69": 0.07, "Ge54": 0.07, "Si70": 0.06}}, {"eV": 0.74, "spin": "up", "filling": 1.0, "share_on_the_near_atoms": 0.57, "largest_shares": {"Ge54": 0.14, "Ge53": 0.13, "Ge57": 0.06, "Ge63": 0.06}}, {"eV": 1.28, "spin": "down", "filling": 0.0, "share_on_the_near_atoms": 0.61, "largest_shares": {"Ge54": 0.17, "Ge53": 0.13, "Ge57": 0.07, "Ge63": 0.07}}], "included_correction_for_periodic_images_eV": 0.29, "near_atoms_angstrom": {"Ge69": [-1.02, -1.02, 1.1], "Si70": [1.12, 1.08, 1.22], "Ge54": [1.13, -1.16, -1.2], "Ge53": [-1.23, 1.12, -1.25], "Ge59": [2.64, 2.67, 0.11], "Ge80": [0.01, 2.68, 2.69], "Ge77": [-2.72, 0.04, 2.67], "Ge61": [-2.72, -2.7, 0.13], "Ge57": [2.69, -2.74, 0.02], "Ge78": [-0.04, -2.75, 2.7], "Ge41": [2.71, -0.02, -2.75], "Ge48": [-0.06, 2.73, -2.75], "Ge73": [2.72, 0.1, 2.78], "Ge63": [-2.79, 2.71, -0.04], "Ge46": [0.03, -2.79, -2.74], "Ge45": [-2.86, 0.04, -2.79], "Si38": [1.38, 1.41, -4.14]}}, "change of HSE06's formation energy in a cell of twice the area, eV": 0.14, "higher_forms_without_the_electronic_search": {"r²SCAN": [{"eV_higher": 2.27, "net_spin_moment_mu_B": 1, "new_bonds_angstrom": {"Ge53–Ge69": 2.63, "Si66–Ge69": 2.51, "Ge77–Ge78": 2.62}, "broken_bonds_angstrom": {"Si66–Ge77": 3.67, "Ge69–Ge78": 3.98}}]}}, {"charge": "−4", "formation_energy_eV": {"HSE06": 6.03, "HISS": 7.65}, "in_HSE06": {"net_spin_moment_mu_B": 0, "atoms": [{"atom": "Si70", "bonds_angstrom": {"Ge80": 2.443, "Ge73": 2.45, "Ge59": 2.468}, "bond_angles_degrees": [97.5, 97.6, 100.5], "iao_charge": -0.05, "iao_charge_in_the_clean_stack": 0.06}, {"atom": "Ge54", "bonds_angstrom": {"Ge57": 2.489, "Ge46": 2.507, "Ge41": 2.508}, "bond_angles_degrees": [97.4, 98.4, 99.7], "iao_charge": -0.13, "iao_charge_in_the_clean_stack": -0.02}, {"atom": "Ge69", "bonds_angstrom": {"Ge78": 2.586, "Ge77": 2.593, "Ge61": 2.633}, "bond_angles_degrees": [89.2, 90.3, 95.9], "iao_charge": -0.06, "iao_charge_in_the_clean_stack": -0.02}, {"atom": "Ge53", "bonds_angstrom": {"Ge63": 2.489, "Ge48": 2.509, "Ge45": 2.512}, "bond_angles_degrees": [98.5, 98.8, 99.4], "iao_charge": -0.13, "iao_charge_in_the_clean_stack": -0.02}], "distances_across_the_defect_angstrom": {"Si70–Ge69": 2.87, "Ge54–Ge69": 2.96, "Ge69–Ge53": 2.99, "Si70–Ge54": 3.24, "Si70–Ge53": 3.3, "Ge54–Ge53": 3.36}, "largest_move_of_a_host_atom_angstrom": {"within 5 Å": 0.74, "beyond": 0.11}, "localised_orbitals": [{"eV": 0.71, "spin": "both", "filling": 1.0, "share_on_the_near_atoms": 0.54, "largest_shares": {"Si70": 0.17, "Ge61": 0.09, "Ge69": 0.08, "Ge59": 0.04}}, {"eV": 0.82, "spin": "both", "filling": 1.0, "share_on_the_near_atoms": 0.54, "largest_shares": {"Ge69": 0.09, "Ge53": 0.08, "Ge78": 0.07, "Ge54": 0.07}}, {"eV": 1.04, "spin": "both", "filling": 1.0, "share_on_the_near_atoms": 0.57, "largest_shares": {"Ge54": 0.14, "Ge53": 0.12, "Ge57": 0.07, "Ge63": 0.06}}], "included_correction_for_periodic_images_eV": 0.49, "near_atoms_angstrom": {"Ge69": [-0.94, -0.93, 1.01], "Si70": [1.09, 1.09, 1.2], "Ge54": [1.14, -1.2, -1.09], "Ge53": [-1.26, 1.15, -1.12], "Ge59": [2.63, 2.66, 0.1], "Ge77": [-2.71, 0.05, 2.63], "Ge78": [-0.04, -2.72, 2.65], "Ge80": [-0.01, 2.69, 2.68], "Ge61": [-2.7, -2.68, 0.13], "Ge41": [2.69, -0.07, -2.71], "Ge48": [-0.1, 2.71, -2.7], "Ge73": [2.71, 0.09, 2.75], "Ge46": [0.07, -2.79, -2.71], "Ge57": [2.73, -2.78, -0.02], "Ge45": [-2.84, 0.07, -2.75], "Ge63": [-2.85, 2.75, -0.06], "Si38": [1.37, 1.39, -4.1]}}, "change of HSE06's formation energy in a cell of twice the area, eV": 0.06}], "HSE06's levels beyond that range, without the electronic search, eV": {"+2/+1": -0.51}, "charges_tried_and_not_held": {"r²SCAN": {"+4": "a hole lay in the stack's own filled states, wholly or in part", "+3": "a hole lay in the stack's own filled states, wholly or in part"}}, "agreement_of_the_functionals": {"formation_energies_of_one_sign": "6 of 6"}, "run_times": ["r²SCAN relaxation in our DFT code (212 atoms): 55 s on 16 vCPUs (AMD EPYC).", "search of the defect's forms with the learned potential PET-MAD, 2 runs (211 atoms): 195 to 248 s each on 16 vCPUs (AMD EPYC).", "r²SCAN single point with a search for lower states in our DFT code (212 atoms): 140 s on 16 vCPUs (AMD EPYC).", "r²SCAN rough single points on the proposed forms in our DFT code, 4 runs (211 atoms): 75 to 222 s each on 16 vCPUs (AMD EPYC 9755, Intel Xeon 6975P-C).", "r²SCAN relaxation in our DFT code, 70 runs (211 atoms): 11 to 36 s each on one H100.", "relaxations with a learned potential, and not DFT, 14 runs (211 atoms): 4 to 11 s each on one shared H100.", "r²SCAN single point with a search for lower states in our DFT code, 13 runs (211 atoms): 14 to 23 s each on one H100.", "HSE06 relaxation in our DFT code (212 atoms): 328 s on 16 vCPUs (AMD EPYC).", "HSE06 single point with a search for lower states in our DFT code (212 atoms): 38 s on one H200.", "HSE06 relaxation in our DFT code, 24 runs (211 to 423 atoms): 15 to 143 s each on one H100.", "HSE06 single point with a search for lower states in our DFT code, 23 runs (211 atoms): 36 to 116 s each on one H100.", "HISS single point with a search for lower states in our DFT code, 7 runs (211 to 212 atoms): 52 to 64 s each on one H100.", "TASK single point with a search for lower states in our DFT code, 6 runs (211 atoms): 14 to 16 s each on one H100.", "TASK single point with a search for lower states in our DFT code (212 atoms): 139 s on 16 vCPUs (AMD EPYC).", "HSE06 relaxation in our DFT code (424 atoms): 44 s on one H200."]}